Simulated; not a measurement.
{"formula": "AgAl5Se8", "space_group": "P-42m", "property": "band gap", "method": {"name": "HSE06, without phonons or spin–orbit coupling, but for the values that name the coupling", "program": "dft", "known_error": "In our tests on 80 compounds of Cu or Ag, HSE06 missed the measured gap by 0.35 eV on average, and was usually too narrow."}, "structure": {"cell": {"a": 5.447, "c": 11.552}, "sites": [["Ag", "1a", 0, 0, 0], ["Al", "1b", 0.5, 0.5, 0.5], ["Al", "4m", 0, 0.5, 0.2562], ["Se", "4n", 0.2362, 0.2362, 0.3885], ["Se", "4n", 0.2689, 0.2689, 0.8611]], "relaxed_in": "r²SCAN+rVV10", "starting_structure": "a calculated one, made by putting other elements into a structure from the Materials Project or the Crystallography Open Database and relaxing it with the learned potential PET-OMat"}, "values": {"band_gap_eV": 2.25, "gap_type": "indirect", "valence_top_at": "A", "conduction_bottom_at": "Γ", "least_direct_gap_eV": 2.56, "least_direct_gap_at": "Γ", "band_gap_with_spin_orbit_eV": 2.25}, "ground_state": {"method": "r²SCAN+rVV10", "program": "dft", "energy_above_hull_meV_per_atom": 14, "band_gap_eV": 1.79, "magnetic_order": "none"}, "notes_on_the_results": {"notes": ["Spin–orbit coupling doesn't change the gap in r²SCAN on this structure, and so is taken not to change HSE06's."]}, "run_times": {"this_property": ["HSE06 single point with band energies (14 atoms, 36 k-points, bands at 2 k-points): 34 s on 16 vCPUs (AMD EPYC).", "r²SCAN single point, 2 runs (14 atoms): 12 s (32 k-points) and 25 s (128 k-points) on 4 vCPUs (AMD EPYC).", "r²SCAN single point with band energies, 2 runs (14 atoms, 32 k-points): 16 s (bands at 12 k-points) and 23 s (bands at 26 k-points) on 4 vCPUs (AMD EPYC).", "r²SCAN+SOC single point with band energies (14 atoms, 32 k-points, with a search for the band edges over many further k-points): 66 s on 16 vCPUs (AMD EPYC).", "Together these used 32 vCPU-minutes.", "Of these, the runs added for a study of the band edges with spin–orbit coupling (methods run: r²SCAN, r²SCAN+SOC) used 23 vCPU-minutes.", "A calculation may also rest on runs that weren't added for it."]}}